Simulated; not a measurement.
{"formula": "BP", "crystal": "BP", "space_group": "F-43m", "property": "the lattice thermal conductivity of a pure crystal", "method": {"programs": "VASP 6.6.1 for the forces, phono3py 4.13 for three-phonon scattering and the Boltzmann equation, FourPhonon 1.3 for four-phonon scattering, and our own scripts for the sum over the three lowest branches, isotope scattering (by Tamura's formula), relaxations and force constants", "steps": ["The pure crystal was relaxed in each method, at 0 K and with no thermal expansion. HSE06's was relaxed in r²SCAN with the hybrid's change in the forces and stress added, as found in a supercell of 64 atoms.", "Its harmonic force constants come from moving each atom by ±0.02 Å, in r²SCAN in a supercell of 216 atoms. HSE06's and PBEsol's are those, plus the method's own difference from r²SCAN in 64 atoms. Each supercell has one k-point, away from Γ, and a cutoff of 420 eV. The dipoles' long-range part has VASP's Born charges in PBEsol, and the electronic permittivity in r²SCAN from our DFT code.", "Its third- and fourth-order constants were fitted to the forces in small, randomly shaken supercells, in r²SCAN and in PBEsol. HSE06 has no fit of its own. It takes r²SCAN's, with the third order multiplied by 1.04, the ratio of the two methods' cubic forces in one shaken supercell.", "The conductivity is the lattice's alone, with three-phonon, four-phonon and natural isotope scattering, and is a mean over directions unless one is named. Relaxation times were summed over a mesh of 29,791 wavevectors, except in the three lowest branches, which our own script summed over 6,000 distinct ones that crowd towards Γ. There the three- and four-phonon rates are interpolated, with the three-phonon ones near Γ calculated on meshes two and four times as fine. For longer waves than were calculated, both are taken to fall as the square of the frequency. What the full solution of the Boltzmann equation adds to the relaxation times' result was taken from a mesh of 9,261 wavevectors, and the tunnelling between branches was added."], "known_error": "Against measurements on 12 pure diamond, zincblende and wurtzite crystals at 300 K, the conductivity is typically off by 6% in r²SCAN, 7% in HSE06 and 8% in PBEsol, and ten are within 20% in every method. CdTe and ZnTe are 22 to 64% too high, though those samples conduct about a quarter less than handbooks give. No oxide, and no other structure, was among them. "}, "results": {"r²SCAN": {"mean_conductivity_W_per_m_K": {"200 K": 903, "300 K": 452, "400 K": 297, "600 K": 177}, "at_300_K_W_per_m_K": {"with no isotope scattering": 505, "with boundaries that limit free paths to 20 nm": 34.1, "with boundaries that limit free paths to 100 nm": 105, "with boundaries that limit free paths to 1000 nm": 272}, "below_which_10_50_and_90_percent_of_the_heat_is_carried_by_relaxation_times_at_300_K": {"frequency_THz": [1.6, 5.7, 10], "free_path_nm": [78, 540, 5300]}, "highest_phonon_THz": 24.7, "the_three_speeds_of_sound_averaged_over_directions_km_per_s": [7.23, 7.86, 11.7]}, "HSE06": {"mean_conductivity_W_per_m_K": {"200 K": 1010, "300 K": 513, "400 K": 339, "600 K": 202}, "at_300_K_W_per_m_K": {"with no isotope scattering": 584, "with boundaries that limit free paths to 20 nm": 35.3, "with boundaries that limit free paths to 100 nm": 112, "with boundaries that limit free paths to 1000 nm": 305}, "below_which_10_50_and_90_percent_of_the_heat_is_carried_by_relaxation_times_at_300_K": {"frequency_THz": [1.6, 5.9, 10], "free_path_nm": [85, 550, 5300]}, "highest_phonon_THz": 25.4, "the_three_speeds_of_sound_averaged_over_directions_km_per_s": [7.23, 7.88, 11.8]}, "PBEsol": {"mean_conductivity_W_per_m_K": {"200 K": 938, "300 K": 475, "400 K": 314, "600 K": 187}, "at_300_K_W_per_m_K": {"with no isotope scattering": 534, "with boundaries that limit free paths to 20 nm": 33.5, "with boundaries that limit free paths to 100 nm": 104, "with boundaries that limit free paths to 1000 nm": 280}, "below_which_10_50_and_90_percent_of_the_heat_is_carried_by_relaxation_times_at_300_K": {"frequency_THz": [1.6, 5.5, 9.7], "free_path_nm": [78, 600, 5200]}, "highest_phonon_THz": 24.4, "the_three_speeds_of_sound_averaged_over_directions_km_per_s": [6.92, 7.6, 11.4]}}, "agreement": "Beside r²SCAN's mean conductivity at 300 K, HSE06's is 14% higher and PBEsol's is 5.2% higher. Both take part of their force constants from r²SCAN, so the three aren't independent.", "structure": {"cell_in_Å": {"r²SCAN": {"a": 4.532}, "HSE06": {"a": 4.516}, "PBEsol": {"a": 4.521}}, "sites_in_r²SCAN": [["B", "4a", 0.0, 0.0, 0.0], ["P", "4c", 0.25, 0.25, 0.25]], "starting_structure": "a measured one from the Crystallography Open Database"}, "run_times": ["r²SCAN relaxation of the host in VASP (2 atoms): 69 s on 16 vCPUs (AMD EPYC).", "r²SCAN single point of the host's supercell in VASP, 10 runs (64 to 216 atoms): 17 to 176 s each on 32 vCPUs (AMD EPYC, Intel Xeon).", "r²SCAN force constants of the host in VASP, 2 runs (216 atoms): 609 to 692 s each on 32 vCPUs (AMD EPYC).", "the choice of shaken supercells: 2 s on 4 vCPUs (AMD EPYC).", "r²SCAN forces in a shaken supercell of the host in VASP, 38 runs (16 to 32 atoms): 52 to 343 s each on 16 vCPUs (AMD EPYC, Intel Xeon).", "PBEsol relaxation of the host in VASP (2 atoms): 34 s on 16 vCPUs (AMD EPYC).", "PBEsol Born charges of the host in VASP (2 atoms): 81 s on 32 vCPUs (AMD EPYC).", "the fit of the host's anharmonic force constants, 2 runs: 3 s each on 16 vCPUs (AMD EPYC).", "three-phonon and isotope scattering in phono3py, 3 runs: 478 to 688 s each on 16 vCPUs (AMD EPYC).", "four-phonon scattering in FourPhonon, 12 runs: 14 to 30 s each on 16 vCPUs (AMD EPYC).", "three-phonon scattering near Γ, on finer meshes, in phono3py, 9 runs: 69 to 207 s each on 16 vCPUs (AMD EPYC, Intel Xeon).", "the pure crystal's Boltzmann equation in phono3py, 3 runs: 152 to 254 s each on 16 vCPUs (Intel Xeon).", "HSE06 single point of the host's supercell in VASP, 7 runs (64 atoms): 41 to 77 s each on 32 vCPUs (AMD EPYC, Intel Xeon).", "r²SCAN relaxation of the host, with the hybrid's change in its forces and stress added, in VASP, 2 runs (2 atoms): 25 to 54 s each on 16 vCPUs (AMD EPYC).", "HSE06 force constants of the host in VASP, 2 runs (64 atoms): 203 to 210 s each on 32 vCPUs (AMD EPYC).", "r²SCAN force constants of the host in VASP, 2 runs (64 atoms): 129 to 137 s each on 16 vCPUs (AMD EPYC).", "PBEsol single point of the host's supercell in VASP, 3 runs (64 atoms): 11 to 94 s each on 32 vCPUs (AMD EPYC).", "PBEsol force constants of the host in VASP, 2 runs (64 atoms): 54 to 104 s each on 16 vCPUs (AMD EPYC).", "PBEsol forces in a shaken supercell of the host in VASP, 38 runs (16 to 32 atoms): 29 to 144 s each on 16 vCPUs (AMD EPYC, Intel Xeon)."]}